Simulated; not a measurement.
{"formula": "Zr3IrN", "space_group": "Cmcm", "property": "plasma frequency and Fermi velocity", "method": {"name": "r²SCAN", "program": "The DFT code and BoltzTraP2 26.3.1", "known_error": "In our tests on 28 metals, its plasma frequencies missed the measured ones by 13% in the median and were mostly too high, most of all in the magnets Fe and FeSn, at 1.7 and 2.6 times the measured."}, "notes": ["BoltzTraP2 interpolated the bands from 551 irreducible k-points. The sums over the Fermi surface are at 300 K, without spin–orbit coupling. The plasma frequency is Drude's, unscreened. All electrons are taken to have one mean free path λ, which isn't calculated. Correlations that make electrons heavier are left out."], "values": {"plasma_frequency_eV": 3.28, "rms_fermi_velocity_1e5_m_per_s": 3.77, "resistivity_times_mean_free_path_1e-16_ohm_m2": 18.1, "lowest_plasma_frequency_eV": 2.79, "highest_plasma_frequency_eV": 3.95, "resistivity_times_mean_free_path_along_best_axis_1e-16_ohm_m2": 12.8, "resistivity_times_mean_free_path_along_worst_axis_1e-16_ohm_m2": 26.3}, "structure": {"cell": {"a": 3.302, "b": 11.561, "c": 8.875}, "sites": [["Zr", "4c", 0, 0.0568, 0.25], ["Zr", "8f", 0, 0.3699, 0.0582], ["Ir", "4c", 0, 0.7464, 0.25], ["N", "4a", 0, 0, 0]], "relaxed_in": "r²SCAN", "starting_structure": "a calculated one from the Alexandria database"}, "ground_state": {"method": "r²SCAN", "program": "dft", "energy_above_hull_meV_per_atom": 0, "magnetic_order": "none"}, "notes_on_the_results": {"notes": ["The plasma frequency is 3.95 eV along a, 2.99 along c and 2.79 along b, with a root mean square of 3.28. On their own k-mesh, these sums have 0.49 states per eV and atom at the Fermi level.", "The resistivity times λ is 12.8 × 10⁻¹⁶ Ω m² along a, 20.2 along c and 26.3 along b, with a harmonic mean of 18.1."]}, "run_times": {"this_property": ["r²SCAN single point with band energies, 5 runs (10 atoms, 288 k-points): from 8 s (bands at 88 k-points) to 19 s (bands at 320 k-points) on 16 vCPUs (AMD EPYC), summing to 69 s.", "BoltzTraP2, band interpolation and Boltzmann transport, 3 runs (10 atoms): from 3 s (6 bands, 88 irreducible k-points) to 5 s (7 bands, 551 irreducible k-points) on 4 vCPUs (Intel Xeon), summing to 12 s.", "Together these used 19 vCPU-minutes."]}}